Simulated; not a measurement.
{"formula": "Cs2TeI6", "space_group": "Fm-3m", "property": "point defect", "of": {"defect": "interstitial Cs"}, "method": {"name": "r²SCAN+rVV10 supercell at one k-point, searched from several starting structures in PBEsol, corrected for its size, and set against HSE06's band edges", "program": "VASP 6.6.1, with our DFT code for the band edges and the permittivity, and pydefect 0.10.1 for the correction"}, "notes": ["Charges from +1 to −1 were calculated, in a supercell of 54 atoms whose images lie 14.3 Å apart. There, at one mean-value k-point, away from Γ, VASP relaxed seven defect structures with PBEsol, and then, with r²SCAN+rVV10, the best at each charge that the defect held. A relaxation stops, often at its first step in the second functional, once it is predicted to gain under 4 meV more in the first or 8 meV in the second, and that gain is counted. One that runs out of steps may have up to 50 meV left. The size correction (after Kumagai and Oba) uses a static permittivity of 9.0.", "Only its likeliest places were calculated, so a lower one may have been missed. Only the nearest neighbours are listed, so longer bonds may be left out.", "The remaining notes are on the crystal's structure and ground state.", "The gap of a halide in r²SCAN+rVV10 is typically 25 to 35% too narrow, by our tests.", "With spin–orbit coupling a gap in r²SCAN+rVV10 is usually too narrow, so it needn't be nearer the real one than the gap without."], "caution": "Some of these results are doubtful; see the notes after them.", "values": {"stable_charges": null, "transition_levels": null, "formation_energy_with_fermi_level_at_valence_band_top_eV": null, "formation_energy_with_fermi_level_in_mid_gap_eV": null}, "structure": {"cell": {"a": 11.683}, "sites": [["Cs", "8c", 0.25, 0.25, 0.25], ["Te", "4a", 0, 0, 0], ["I", "24e", 0.252, 0, 0]], "relaxed_in": "r²SCAN+rVV10", "starting_structure": "a calculated one from the Materials Project"}, "ground_state": {"method": "r²SCAN+rVV10", "program": "our DFT code", "energy_above_hull_meV_per_atom": 0, "magnetic_order": "none"}, "notes_on_the_results": {"notes": ["The band edges are HSE06's, by our DFT code, 1.8 eV apart. Aligned by the mean electrostatic potential, HSE06's valence-band top lies 0.19 eV below r²SCAN+rVV10's, and its conduction-band bottom 0.13 eV above r²SCAN+rVV10's, whose gap is 1.46 eV with the supercell's settings. These values leave out spin–orbit coupling, which narrows the ground state's gap by 0.23 eV. Unless it is said below, a deep level stays put while those edges move, so its depth changes by that edge's shift.", "The defect's levels aren't settled, since at a charge of −1 the whole cell rearranged. Started from the same rearrangement, the perfect supercell gains nothing that matters in PBEsol, so the rearrangement is the defect's own, and reaches too far for this cell.", "The study goes on without counting those runs of the defect, so none of the numbers below is settled. That leaves no calculated state at a charge of −1, though one there may be stable. It may lie far lower, so any formation energy below may be far too high, and any charge beyond those that were calculated is a guess. As the Fermi level rises through the gap, the defect's charge goes from +1 to 0. (+1/0) lies 1.43 eV above the valence-band top and 0.34 eV below the conduction-band bottom: its electron traps itself on and around one Te (one with 6 I neighbours). That comes from the closed shell's own orbital, counted from the band edge, which avoids the self-interaction that spreads such a carrier. This level moves with that edge, so HSE06's shift is no part of its depth.", "At a charge of +1, it has 1 Cs at 3.40 Å and 7 I at 3.53 to 4.09 Å, and one Cs atom has moved 1.7 Å away from it. At a charge of 0 the defect has the trapped electron. 39% of its orbital is on one Te, with 43% in all on two I nearby. The Te's 6 bonds to I, of 2.90 to 3.04 Å, change by between −0.02 and +0.36 Å.", "Formation energy, not settled: 1.64 eV with the Fermi level in mid-gap (0.75 eV at the valence-band top and 2.19 eV at the conduction-band bottom), with a chemical potential, counted from the element at 0 K, of −3.26 eV for Cs, in equilibrium with elemental Te and solid CsI from the Materials Project. By these energies the crystal can't form from I₂ at 1000 K and 1 bar (−1.06 eV for I), so the growth that needs the least of that gas is taken, whether or not it is the best.", "At a charge of 0 the defect can capture a hole from the valence-band top, which frees 1.43 eV. Its luminescence isn't settled, since its levels aren't, so these numbers are only for information. The atoms then move, by 9.6 amu^½ Å in mass-weighted distance, and give 0.59 eV to phonons, so the emission peaks at 0.85 eV. Of that relaxation, 0.08 eV is the correction for the cell's size, mostly for the ions' polarisation beyond it. The motion and its forces are only those within the cell. By the forces that set off that motion, the phonons' mean energy is 9 meV, and so the Huang–Rhys factor is 66. That makes the band 0.17 eV wide at half its height in the cold, and 0.41 eV at 300 K. The two states' parabolas cross 0.31 eV up, which is the classical barrier to capture without light. Any error in HSE06's gap passes into these energies.", "At a charge of −1 at least one starting structure didn't settle, or rearranged the whole cell, and is left out.", "These further numbers aren't settled. A state at a charge of −1 isn't counted, since the whole cell rearranged. If it is counted, then by r²SCAN+rVV10's own states, at +1, 0 and −1, without the trapped one, the uncounted state at a charge of −1 misses being stable by 0.06 eV."], "on_the_method": {"known_error": "This sort of defect wasn't checked systematically, but donors' levels deeper than 0.1 eV were 0.4 eV from measured ones on average, and anion vacancies' 0.6 eV; formation energies were 0.5 eV off for Schottky and Frenkel pairs, nearly all in halides, and a like calculation of neutral oxygen vacancies was 0.8 eV off."}}, "run_times": {"this_property": ["Our DFT code, r²SCAN single point, 2 runs (9 atoms): 7 s (3×3×3 k-mesh) and 9 s (5×5×5 k-mesh) on 4 vCPUs (Intel Xeon).", "Our DFT code, r²SCAN single point with band energies, 3 runs (9 atoms, 3×3×3 k-mesh): from 9 s (bands at 15 k-points) to 11 s (bands at 22 k-points) on 4 vCPUs (Intel Xeon), summing to 30 s.", "Our DFT code, HSE06 single point (9 atoms, 4×4×4 k-mesh): 51 s on 16 vCPUs (Intel Xeon).", "Our DFT code, r²SCAN single point with band energies (9 atoms, 4×4×4 k-mesh, bands at 4 k-points): 11 s on 4 vCPUs (Intel Xeon).", "Our DFT code, r²SCAN DFPT Γ-point phonons, permittivity and Born charges with their ground state (9 atoms, 4×4×4 k-mesh, further k-points of its own for the field's response): 54 s on 16 vCPUs (Intel Xeon).", "pydefect, finite-size charge corrections, 10 runs: 2 to 3 s each on 4 vCPUs (AMD EPYC), summing to 27 s.", "Its runs, timed or not, include those on the perfect crystal, and any on an element, but not those behind its hull of competing phases."]}}